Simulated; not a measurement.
{"formula": "GeO2", "space_group": "P3_121", "property": "a dopant's or impurity's charge states, levels and formation energy", "of": {"defect": "S on O's site"}, "series": ["Guests on O's site in GeO2 (P3_121)", "S on O's site in different crystals"], "results": {"r²SCAN": {"method": {"name": "r²SCAN supercell at one k-point, searched from several starting structures in PBEsol, corrected for its size, and set against HSE06's band edges", "program": "VASP 6.6.1 for the supercells and the alignment of the band edges, and our DFT code for the host's permittivities, gap in HSE06 and competing phases, with our own scripts for the search, the relaxations and the size correction", "known_error": "As it's run here, against 16 measured levels of s and p elements on a site (12 in Si or Ge), this method was 0.09 eV off on average, or 7% of the gap (34% at worst), where guessing mid-gap is 31% off. That passed our mark. It gave no value for 2 more. The tests of the method as it's run here weren't blind: the calculation, and our rules for which values count, were refined after results on those cases had been seen, though nothing was fitted to them. Formation energies were checked only for 8 interstitial 3d metals in Si, and were 0.43 eV (16%) from measured ones on average, and mostly too low.", "formation_energies": "They are VASP's, and aren't shifted to our DFT code's, since no repeat in that code gave one. Only one of the host's elements is set by our DFT code's formation energy of the host. VASP's PAW files here are lighter, and on 247 binary compounds such files' formation energies differed from our DFT code's by 2% on average, but by up to 0.6 eV an ion in oxides."}, "values": {"stable_charges": null, "transition_levels": null, "formation_energy_with_fermi_level_at_valence_band_top_eV": null, "formation_energy_with_fermi_level_in_mid_gap_eV": null}}, "HSE06": {"method": {"name": "HSE06 supercell at one k-point, with the atoms relaxed from where r²SCAN left them after a search in PBEsol, and corrected for its size", "program": "Our DFT code, after the semilocal runs in VASP 6.6.1, with our own scripts for the search, the relaxations and the size correction", "known_error": "As it's run here, against 18 measured levels of s and p elements on a site (13 in Si or Ge), this method was 0.08 eV off on average, or 9% of the gap (36% at worst), and mostly too high, where guessing mid-gap is 32% off. That passed our mark. The tests of the method as it's run here weren't blind: the calculation, and our rules for which values count, were refined after results on those cases had been seen, though nothing was fitted to them."}, "values": {"stable_charges": null, "transition_levels": null}}, "DD-RSH-CAM": {"method": {"name": "DD-RSH-CAM supercell at one k-point, with the atoms relaxed from where r²SCAN left them after a search in PBEsol, and corrected for its size", "program": "Our DFT code, after the semilocal runs in VASP 6.6.1, with our own scripts for the search, the relaxations and the size correction", "known_error": "As it's run here, against 16 measured levels of s and p elements on a site (13 in Si or Ge), this method was 0.10 eV off on average, or 10% of the gap (42% at worst), and mostly too high, where guessing mid-gap is 31% off. That passed our mark. It gave no value for 2 more. The tests of the method as it's run here weren't blind: the calculation, and our rules for which values count, were refined after results on those cases had been seen, though nothing was fitted to them."}, "values": {"stable_charges": null, "transition_levels": null}}}, "explaining_quantities": {"about": "These are for the first supercell, and the charges that came out stable, except those whose energy is only an estimate. Each functional relaxes from the last one's structure, and stops once it's predicted to gain under 8 meV more (16 in r²SCAN, after its first step), so distances may be a few hundredths of an Å off its own minimum, or still the last one's. One k-point can split bonds that should be equal, by as much as 6% for a soft centre in a narrow gap, and so a splitting of that size doesn't show a real distortion. A guest's move off its site may be false too. Orbitals are Kohn–Sham ones at the supercell's one k-point, which misses the band edges, and count from that functional's own valence-band top with no correction for the cell's charge, so they aren't transition levels. The nearest atoms needn't all be bonded.", "host_band_edges_on_r²SCAN's_structure_with_the_mean_potentials_aligned": {"r²SCAN": {"valence_band_top_eV": 0.0, "conduction_band_bottom_eV": 4.24}, "HSE06": {"valence_band_top_eV": -0.88, "conduction_band_bottom_eV": 4.61}}, "r²SCAN": {"moments_and_shares": "within VASP's atomic spheres", "nearest_atoms_of_the_replaced_atom_Å": {"Ge": [1.77]}, "by_charge": {"+4": {"is_settled": false, "nearest_atoms_Å": {"O": [1.64, 1.72]}, "guest_off_its_site_Å": 2.25, "largest_move_of_a_host_atom_Å": 1.66, "the_cell's_moment_μB": 0, "highest_filled_orbital": {"eV": 1.53, "percent_on_the_guest": 62}, "lowest_empty_orbital": {"eV": 3.89, "percent_on_the_guest": 5}}, "+3": {"is_settled": false, "nearest_atoms_Å": {"O": [1.55], "Ge": [2.33]}, "guest_off_its_site_Å": 1.37, "largest_move_of_a_host_atom_Å": 1.38, "the_cell's_moment_μB": 1, "moment_on_the_guest_μB": 0.46, "highest_filled_orbital": {"eV": 0.42, "percent_on_the_guest": 35}, "lowest_empty_orbital": {"eV": 2.23, "percent_on_the_guest": 59}}, "+1": {"is_settled": false, "nearest_atoms_Å": {"Ge": [2.26, 2.28]}, "guest_off_its_site_Å": 0.61, "largest_move_of_a_host_atom_Å": 0.28, "the_cell's_moment_μB": 1, "moment_on_the_guest_μB": 0.5, "highest_filled_orbital": {"eV": 0.07, "percent_on_the_guest": 10}, "lowest_empty_orbital": {"eV": 1.38, "percent_on_the_guest": 65}}, "0": {"is_settled": false, "no_atom_moved_in_this_functional": true, "nearest_atoms_Å": {"Ge": [2.16, 2.16]}, "guest_off_its_site_Å": 0.57, "largest_move_of_a_host_atom_Å": 0.31, "the_cell's_moment_μB": 0, "highest_filled_orbital": {"eV": 1.15, "percent_on_the_guest": 62}, "lowest_empty_orbital": {"eV": 4.58, "percent_on_the_guest": 2}}}}, "HSE06": {"moments_and_shares": "Hirshfeld's and Voronoi's, in our DFT code", "nearest_atoms_of_the_replaced_atom_Å": {"Ge": [1.74, 1.74]}, "by_charge": {"+4": {"is_settled": false, "nearest_atoms_Å": {"O": [1.66, 1.7]}, "guest_off_its_site_Å": 2.18, "largest_move_of_a_host_atom_Å": 1.63, "the_cell's_moment_μB": 0, "highest_filled_orbital": {"eV": 1.77, "percent_on_the_guest": 65}, "lowest_empty_orbital": {"eV": 5.43, "percent_on_the_guest": 6}}, "+1": {"is_settled": false, "nearest_atoms_Å": {"Ge": [2.29]}, "guest_off_its_site_Å": 0.63, "largest_move_of_a_host_atom_Å": 0.3, "the_cell's_moment_μB": 1, "moment_on_the_guest_μB": 0.77, "highest_filled_orbital": {"eV": 0.16, "percent_on_the_guest": 29}, "lowest_empty_orbital": {"eV": 2.51, "percent_on_the_guest": 73}}, "0": {"is_settled": false, "nearest_atoms_Å": {"Ge": [2.15, 2.16]}, "guest_off_its_site_Å": 0.58, "largest_move_of_a_host_atom_Å": 0.32, "the_cell's_moment_μB": 0, "highest_filled_orbital": {"eV": 1.46, "percent_on_the_guest": 69}, "lowest_empty_orbital": {"eV": 6.14, "percent_on_the_guest": 2}}}}, "DD-RSH-CAM": {"moments_and_shares": "Hirshfeld's and Voronoi's, in our DFT code", "nearest_atoms_of_the_replaced_atom_Å": {"Ge": [1.71, 1.72]}, "by_charge": {"+4": {"is_settled": false, "nearest_atoms_Å": {"O": [1.63, 1.68]}, "guest_off_its_site_Å": 2.16, "largest_move_of_a_host_atom_Å": 1.64, "the_cell's_moment_μB": 0, "highest_filled_orbital": {"eV": 2.3, "percent_on_the_guest": 68}, "lowest_empty_orbital": {"eV": 8.15, "percent_on_the_guest": 7}}, "+3": {"is_settled": false, "nearest_atoms_Å": {"O": [1.52], "Ge": [2.33]}, "guest_off_its_site_Å": 1.19, "largest_move_of_a_host_atom_Å": 1.47, "the_cell's_moment_μB": 1, "moment_on_the_guest_μB": 0.7, "highest_filled_orbital": {"eV": 0.85, "percent_on_the_guest": 36}, "lowest_empty_orbital": {"eV": 6.05, "percent_on_the_guest": 66}}, "+1": {"is_settled": false, "nearest_atoms_Å": {"Ge": [2.25, 2.28]}, "guest_off_its_site_Å": 0.59, "largest_move_of_a_host_atom_Å": 0.33, "the_cell's_moment_μB": 1, "moment_on_the_guest_μB": 0.83, "highest_filled_orbital": {"eV": 0.41, "percent_on_the_guest": 44}, "lowest_empty_orbital": {"eV": 5.01, "percent_on_the_guest": 77}}, "0": {"is_settled": false, "nearest_atoms_Å": {"Ge": [2.14, 2.16]}, "guest_off_its_site_Å": 0.6, "largest_move_of_a_host_atom_Å": 0.34, "the_cell's_moment_μB": 0, "highest_filled_orbital": {"eV": 2.06, "percent_on_the_guest": 74}, "lowest_empty_orbital": {"eV": 8.97, "percent_on_the_guest": 2}}}}}, "structure": {"host": {"relaxed_in": "r²SCAN", "relaxed_by": "our DFT code", "cell": {"a": 4.988, "c": 5.674}, "sites": [["Ge", "3a", 0.4511, 0, "1/3"], ["O", "6c", 0.093, 0.6968, 0.4232]], "starting_structure": "a measured one from the Crystallography Open Database"}, "defect_in_r²SCAN": {"supercell_vectors_Å": [[-4.988, -8.639, 0.0], [-9.975, 0.0, 0.0], [0.0, 0.0, -11.349]], "the_16_nearest_atoms_from_the_guest_by_charge_Å": {"+4, not settled": [["O", 1.36, 0.56, -0.72], ["O", -0.88, 1.44, 0.33], ["O", -1.08, -2.31, 1.33], ["Ge", -0.03, 2.23, 1.86], ["O", -0.33, 1.32, -2.67], ["O", 1.78, -0.78, 2.28], ["Ge", 1.41, 1.03, -2.65], ["Ge", -2.68, 1.68, -0.3], ["O", -3.11, 0.04, -0.65], ["Ge", 2.55, 1.93, -0.01], ["O", -0.2, 1.04, 3.11], ["O", 1.55, 2.66, 1.21], ["O", 1.37, -3.31, 0.62], ["Ge", 0.8, -0.32, 3.67], ["O", 2.38, 2.44, -1.77], ["Ge", 2.33, -2.41, 1.88]], "+3, not settled": [["O", 1.34, 0.78, -0.08], ["Ge", -0.19, 0.05, -2.32], ["O", -1.33, 2.22, 1.03], ["O", -1.41, -1.48, 2.0], ["O", -0.76, 1.7, -2.2], ["O", 1.12, -2.45, 1.36], ["O", 1.24, 0.07, 2.84], ["Ge", 1.95, 2.41, 0.58], ["O", 1.44, 0.02, -2.95], ["Ge", -0.55, -2.93, 1.53], ["Ge", 2.03, -1.49, 2.57], ["O", 1.92, -2.49, -1.79], ["O", -3.57, 0.78, 0.1], ["O", 1.14, 3.08, 1.96], ["Ge", -0.56, 2.94, 2.46], ["O", -1.11, -1.14, -3.53]], "+1, not settled": [["Ge", 1.72, 1.36, -0.57], ["Ge", 0.72, -1.48, 1.58], ["O", -0.11, -0.65, -2.81], ["O", -1.94, -1.94, -0.98], ["O", -2.34, 1.52, 0.87], ["O", 0.68, 2.69, -1.0], ["O", -0.08, -0.7, 2.94], ["O", 0.13, -2.98, 0.9], ["O", -2.4, 0.7, -1.89], ["Ge", -1.81, -0.88, -2.4], ["O", 2.65, 1.47, 0.92], ["O", -0.06, 2.8, 1.87], ["O", 2.63, 0.82, -1.96], ["Ge", -0.89, -3.29, -0.53], ["O", 2.43, -1.55, 1.91], ["O", -2.54, -1.46, 1.87]], "0, not settled": [["Ge", 1.63, 1.33, -0.5], ["Ge", 0.69, -1.35, 1.54], ["O", -0.16, -0.54, -2.89], ["O", 0.67, 2.74, -0.96], ["O", -2.03, -1.96, -1.01], ["O", 0.07, -2.92, 0.98], ["Ge", -1.82, -0.82, -2.35], ["O", -2.46, 1.62, 0.95], ["O", -0.05, -0.76, 3.03], ["O", -2.42, 0.76, -1.85], ["O", 2.63, 1.53, 0.94], ["Ge", -0.89, -3.2, -0.48], ["O", 2.62, 0.9, -1.9], ["O", 2.4, -1.5, 1.92], ["O", -0.09, 2.88, 1.89], ["O", -2.55, -1.4, 1.9]]}}}, "notes": {"on all the methods": ["Charges from +4 to −2 were calculated, in a supercell of 72 atoms whose images lie 10.0 Å apart. There, at one mean-value k-point, away from Γ, VASP relaxed 57 defect structures with PBEsol, and then, with r²SCAN, the best at each charge that the defect held. A relaxation stops, often at its first step in the second functional, once it is predicted to gain under 4 meV more in the first or 8 meV in the second (16 after its first step), and that gain is counted. One that runs out of steps may have up to 50 meV left. The size correction (after Kumagai and Oba) uses a static permittivity of 5.9 to 6.0 by axis.", "At a charge of +4 it has moved so far that it is really an interstitial beside a vacancy.", "An electron that might trap itself beside it wasn't sought.", "Only the nearest neighbours are listed, so longer bonds may be left out.", "Every value leaves out spin–orbit coupling, which in r²SCAN hardly changes the host's gap.", "The host was relaxed with its symmetry kept. On a coarser k-mesh that both codes took, VASP's gap with the supercell's PAW files differs from our DFT code's in HSE06 by −0.032 eV (−0.6%), and in DD-RSH-CAM by −0.039 eV (−0.5%).", "DD-RSH-CAM's share of exact exchange comes from the electronic permittivity in r²SCAN, and wasn't made self-consistent. Fitted to the screening in the random-phase approximation on r²SCAN's bands, its inverse range is 1.37 Å⁻¹.", "The search can miss a lower structure. In the quickest 59 settled defects of a random sample, twelve further random starting structures at each charge that they held lowered the least energy at some Fermi level by over 0.1 eV in 8, in r²SCAN's first supercell, and by up to 1.3 eV (26% of that gap). This record's search had no such random structures.", "To scale any error here, 0.1 eV is 1.8% of this crystal's gap in HSE06. The tests and other runs of ours that the methods' notes cite mostly used earlier builds of the programs."], "on r²SCAN": ["The band edges are HSE06's, by our DFT code, 5.5 eV apart, with the top placed by VASP. Aligned by the mean electrostatic potential, HSE06's valence-band top lies 0.88 eV below r²SCAN's, and its conduction-band bottom 0.37 eV above r²SCAN's, whose gap is 4.24 eV with the supercell's settings. Unless it is said below, a deep level stays put while those edges move, so its depth changes by that edge's shift.", "The defect's levels aren't settled, since at a charge of +4 a rearrangement reached the far half of the cell. Started from the same rearrangement, the perfect supercell gains nothing that matters in PBEsol, so the rearrangement is the defect's own, and reaches too far for this cell.", "The study goes on without counting those runs of the defect, so none of the numbers below is settled.", "At a charge of 0, it has 2 Ge at 2.16 Å, where O had 2 Ge at 1.75 Å, and lies 0.6 Å off the site. At a charge of +3, with one unpaired electron and 60% of the atoms' spin on one S, it has 1 O at 1.55 Å, where O had 2 Ge at 1.75 Å (of which 2 Ge are now 2.33 to 3.36 Å away), and lies 1.4 Å off the site, and 2 Ge atoms have moved 1.2 to 1.4 Å off their sites. At a charge of +4, it has 2 O at 1.64 to 1.72 Å, where O had 2 Ge at 1.75 Å (of which 2 Ge are now 3.17 to 3.91 Å away), and lies 2.2 Å off the site, and 2 Ge atoms have moved 1.5 to 1.7 Å away from the defect's site.", "Where the energy is below zero, the defect would form until it had moved the Fermi level.", "At a charge of +1 the defect can capture an electron from the conduction-band bottom, which frees 3.73 eV. Its luminescence isn't settled, since its levels aren't, so these numbers are only for information. The atoms then move, by 2.1 amu^½ Å in mass-weighted distance, and give 0.91 eV to phonons, so the emission peaks at 2.82 eV. Of that relaxation, 0.32 eV is the correction for the cell's size, mostly for the ions' polarisation beyond it. The motion and its forces are only those within the cell. By the forces that set off that motion, the phonons' mean energy is 61 meV, and so the Huang–Rhys factor is 15. That makes the band 0.55 eV wide at half its height in the cold, and 0.61 eV at 300 K. The two states' parabolas cross 2.2 eV up, which is the classical barrier to capture without light. Any error in HSE06's gap passes into these energies.", "At a charge of +4 at least one starting structure didn't settle, or moved atoms too far out for this cell, and is left out. The search stops at a charge of +4, though the defect may have more electrons to lose. So a level may be missing, and the formation energy too high where the Fermi level is low. Runs beyond it were made, but some didn't settle or moved atoms too far out for this cell.", "These further numbers aren't settled. Another state at a charge of +4 isn't counted, since a rearrangement reached the far half of the cell.", "The chemical potentials rest on energies at 0 K in r²SCAN, by our DFT code, of the elements, the host and any competing phases, each relaxed within its symmetry and searched for lower magnetic states in small cells. Those phases were picked from lists of known and predicted crystals by earlier calculations and learned potentials' estimates, so one may have been missed. Unmeasured cells that seem to be only the host with a little of the guest weren't counted.", "The formation energy depends only on the difference between the two chemical potentials, and other pairs may give the same."], "on HSE06": ["The defect's levels aren't settled, since at a charge of +4 a rearrangement reached the far half of the cell. Started from the same rearrangement, the perfect supercell gains nothing that matters in PBEsol, so the rearrangement is the defect's own, and reaches too far for this cell. The study goes on without counting those runs of the defect, so none of the numbers below is settled.", "Our DFT code then relaxed the perfect cell and six of the defect's structures in HSE06, on the same lattice. The perfect cell's atoms moved by up to 0.06 Å, which gained 0.86 eV, and the defect's structures were given the same moves beforehand. The valence-band top and the gap of 5.58 eV are HSE06's by our DFT code for the crystal's own cell, whose atoms were relaxed likewise, but on a k-mesh and with its symmetry kept. That widened the gap by 0.10 eV.", "At each structure's end our DFT code searched for a lower electronic state, with the net spin free. The atoms were held in that search, so it can miss a state that is lower only once they have moved. For the states that count it found none more than 0.03 eV lower.", "At a charge of 0, it has 2 Ge at 2.15 Å, where O had 2 Ge at 1.72 Å, and lies 0.6 Å off the site. At a charge of +1, with one unpaired electron and 77% of the atoms' spin on one S, it has 2 Ge at 2.28 Å, where O had 2 Ge at 1.72 Å, and lies 0.6 Å off the site. At a charge of +4, it has 2 O at 1.66 to 1.70 Å, where O had 2 Ge at 1.72 Å (of which 2 Ge are now 3.27 to 3.81 Å away), and lies 2.2 Å off the site, and 2 Ge atoms have moved 1.4 to 1.6 Å away from the defect's site.", "The defect's own relaxation in HSE06 gained 0.34 eV at +4, 0.18 eV at +3, 0.16 eV at +2, 0.02 eV at +1 and 0.03 eV at 0.", "Its luminescence isn't settled, since its levels aren't, so these numbers are only for information. An atom moves by 1.5 Å or more, even to the nearest copy of the final structure. By the forces that set off that motion, the phonons' mean energy is 15 meV, and so the Huang–Rhys factor is 156. That makes the band 0.43 eV wide at half its height in the cold, and 0.82 eV at 300 K. The two states' parabolas cross 0.26 eV up, which is the classical barrier to capture without light. Any error in HSE06's gap passes into these energies. That isn't among the levels above, since the state at a charge of +3 misses being stable by 0.18 eV where it comes nearest. In that state, with one unpaired electron and 67% of the atoms' spin on one S, it has 1 O at 1.54 Å, where O had 2 Ge at 1.72 Å (of which 2 Ge are now 2.33 to 3.40 Å away), and lies 1.3 Å off the site, and 2 Ge atoms have moved 1.3 to 1.4 Å off their sites.", "At a charge of +4 at least one starting structure didn't settle, or moved atoms too far out for this cell, and is left out. The search stops at a charge of +4, though the defect may have more electrons to lose. So a level may be missing where the Fermi level is low. Runs beyond it were made, but some didn't settle or moved atoms too far out for this cell.", "These further numbers aren't settled. Another state at a charge of +4 isn't counted, since a rearrangement reached the far half of the cell before the hybrid's own relaxation. If it is counted, then by HSE06's own states, at +4, +3, +2, +1 and 0, (+4/0) lies 1.63 eV above the valence-band top."], "on DD-RSH-CAM": ["The defect's levels aren't settled, since at a charge of +4 a rearrangement reached the far half of the cell. Started from the same rearrangement, the perfect supercell gains nothing that matters in PBEsol, so the rearrangement is the defect's own, and reaches too far for this cell. The study goes on without counting those runs of the defect, so none of the numbers below is settled.", "Our DFT code then relaxed the perfect cell and six of the defect's structures in DD-RSH-CAM, on the same lattice. The perfect cell's atoms moved by up to 0.12 Å, which gained 3.44 eV, and the defect's structures were given the same moves beforehand. The valence-band top and the gap of 8.38 eV are DD-RSH-CAM's by our DFT code for the crystal's own cell, whose atoms were relaxed likewise, but on a k-mesh and with its symmetry kept. That widened the gap by 0.43 eV. DD-RSH-CAM's share of exact exchange falls from 100% at short range to 34% at long range, which is the inverse of the crystal's electronic permittivity, and is half way between at 0.3 Å.", "At each structure's end our DFT code searched for a lower electronic state, with the net spin free. The atoms were held in that search, so it can miss a state that is lower only once they have moved. For the states that count it found none more than 0.03 eV lower.", "That puts (+4/+3) 3.99 eV, (+3/+1) 3.98 eV and (+1/0) 3.73 eV below HSE06's conduction-band bottom.", "At a charge of 0, it has 2 Ge at 2.15 Å, where O had 2 Ge at 1.70 Å, and lies 0.6 Å off the site. At a charge of +1, with one unpaired electron and 82% of the atoms' spin on one S, it has 2 Ge at 2.25 to 2.28 Å, where O had 2 Ge at 1.70 Å, and lies 0.6 Å off the site. At a charge of +3, with one unpaired electron and 69% of the atoms' spin on one S, it has 1 O at 1.52 Å, where O had 2 Ge at 1.70 Å (of which 2 Ge are now 2.33 to 3.46 Å away), and lies 1.2 Å off the site, and 2 Ge atoms have moved 1.3 to 1.5 Å off their sites. At a charge of +4, it has 2 O at 1.63 to 1.68 Å, where O had 2 Ge at 1.70 Å (of which 2 Ge are now 3.28 to 3.87 Å away), and lies 2.2 Å off the site, and 2 Ge atoms have moved 1.4 to 1.6 Å away from the defect's site.", "The defect's own relaxation in DD-RSH-CAM gained 1.11 eV at +4, 0.66 eV at +3, 0.51 eV at +2, 0.08 eV at +1 and 0.08 eV at 0.", "Its luminescence isn't settled, since its levels aren't, so these numbers are only for information. The atoms then rearrange, by 22.3 amu^½ Å in mass-weighted distance, and give 0.89 eV to phonons, so the emission peaks at 4.09 eV. Of that relaxation, 0.02 eV is the correction for the cell's size, mostly for the ions' polarisation beyond it. The motion and its forces are only those within the cell. An atom moves by 1.5 Å or more, even to the nearest copy of the final structure. By the forces that set off that motion, the phonons' mean energy is 86 meV, and so the Huang–Rhys factor is 10. That makes the band 0.65 eV wide at half its height in the cold, and 0.67 eV at 300 K. The two states' parabolas cross 4.7 eV up, which is the classical barrier to capture without light. Any error in DD-RSH-CAM's gap passes into these energies. That isn't among the levels above, since the state at a charge of +2 misses being stable by 0.24 eV where it comes nearest. In that state, it has 1 O at 1.58 Å, where O had 2 Ge at 1.70 Å (of which 2 Ge are now 2.23 to 2.37 Å away), and lies 0.7 Å off the site, and one Ge atom has moved 1.5 Å off its site.", "At a charge of +4 at least one starting structure didn't settle, or moved atoms too far out for this cell, and is left out. The search stops at a charge of +4, though the defect may have more electrons to lose. So a level may be missing where the Fermi level is low. Runs beyond it were made, but some didn't settle or moved atoms too far out for this cell.", "These further numbers aren't settled. Another state at a charge of +4 isn't counted, since a rearrangement reached the far half of the cell before the hybrid's own relaxation. If it is counted, then by DD-RSH-CAM's own states, at +4, +3, +2, +1 and 0, (+4/0) lies 3.23 eV above the valence-band top."]}, "run_times": ["HSE06 single point, with a search for lower states, in our DFT code, 2 runs (72 atoms): 205 to 480 s each on 8 vCPUs (AMD EPYC).", "HSE06 relaxation, with a search for lower states, in our DFT code, 8 runs (72 atoms): 194 to 1,650 s each on 8 vCPUs (AMD EPYC, Intel Xeon).", "HSE06 band edges of the host in our DFT code (9 atoms): 13 s on 16 vCPUs (AMD EPYC).", "HSE06 relaxation of the host's own cell in our DFT code (9 atoms): 27 s on 8 vCPUs (AMD EPYC).", "HSE06 band edges of the host in our DFT code (9 atoms): 71 s on 8 vCPUs (Intel Xeon).", "DD-RSH-CAM single point, with a search for lower states, in our DFT code, 2 runs (72 atoms): 278 to 363 s each on 8 vCPUs (AMD EPYC, Intel Xeon).", "DD-RSH-CAM relaxation, with a search for lower states, in our DFT code, 9 runs (72 atoms): 320 to 2,369 s each on 8 vCPUs (AMD EPYC, Intel Xeon).", "DD-RSH-CAM band edges of the host in our DFT code (9 atoms): 24 s on 16 vCPUs (AMD EPYC).", "DD-RSH-CAM relaxation of the host's own cell in our DFT code (9 atoms): 123 s on 8 vCPUs (Intel Xeon).", "DD-RSH-CAM band edges of the host in our DFT code (9 atoms): 52 s on 8 vCPUs (Intel Xeon)."]}